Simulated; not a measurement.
{"property": "XPS core-level shifts at a defect", "host": "monoclinic HfO₂", "formula": "HfO2", "space_group": "P2_1/c", "defect": "C on a site of O next to Sn on a site of Hf", "symbol": "C_O–Sn_Hf(+2)", "charge": 2, "series": ["Core-level shifts of Sn in monoclinic HfO₂", "Core-level shifts of C in monoclinic HfO₂", "Core-level shifts of the host's atoms around a guest on a site of O next to Sn on a site of Hf in monoclinic HfO₂"], "method": "Every value is calculated by DFT, and not measured, in the plane-wave PAW program VASP 6.6.1. The cell has 144 sites, on a lattice from r²SCAN in our DFT code, with one mean-value k-point, a cutoff of 410 eV and the PAW files C, Hf_sv_GW, O and Sn_d. The start is the lowest state of this charge in an earlier search of many sites, shapes and spins, in r²SCAN and HSE06. Its relaxation is in the meta-GGA r²SCAN, as a closed shell. That state's bonds, charges and core levels are used to choose at most three atoms, within 5.5 Å of the defect. On that structure, r²SCAN, the screened hybrid HSE06 and the GGA PBEsol give each one's binding energy as the difference of two total energies (ΔSCF), without and with a whole core hole. Its electron leaves the cell, the valence electrons relax, and the atoms and the other core electrons are held. The hole has no spin, and there is no spin–orbit coupling. Such an energy holds a constant of the PAW file, so only its shift is given, from a reference in the same supercell. Our own code aligns each cell with the perfect one by its far atoms' core levels, and takes out the potential of a charged defect's images, as Kumagai and Oba's point charges (Phys. Rev. B 89, 195205) in the crystal's calculated static permittivity. Bader charges are from critic2, with the smooth valence density summed in the whole density's basins, so they can differ from all-electron ones. The warm-ups start from neutral atoms' density, which in a charged cell draws a harmless warning from VASP's mixer (BRMIX).", "definitions": "A positive shift is to a higher binding energy. It's that between two peaks of one sample, with one Fermi level, in the limit of few defects. A defect that moves the Fermi level also moves all the peaks together, which isn't counted. A charged defect's own potential is counted, with no screening by free carriers or by a nearby defect of the other sign. The initial-state part is from the Kohn–Sham core level in the ground state, and the screening part is the rest, which is negative where the electrons screen the hole better than at the reference. The final state is the one that an SCF with a closed shell reached, and there are no satellites, widths or intensities. Few atoms lie beside a dilute defect, so a shift doesn't show that its peak could be seen. A small v is a vacancy.", "lab_check": "This method missed its lab check, whose mark was a mean miss of 25%. On 36 shifts of a host's atom with one or two known bonds changed, r²SCAN's mean miss was 0.63 eV, or 56% of the measured shifts' mean size (59% in HSE06 and 52% in PBEsol). Of the 34 that were measured at 0.3 eV or more, it gave 33 the right sign and 1 almost no shift, but it gave the smaller shift of Si–H in silicon the wrong sign. All are lines of O, C, Si, Ge or As, so no metal's line was checked, and none was measured at a lone defect in a bulk crystal. They are of the same bond at a surface, at an interface or in a film, where its strain, screening and charge differ. Our shift was too large in 13 of the 14 where our defect was charged (mostly O–H), and too small in 15 of the 22 where it was neutral. On 6 shifts between two forms of a guest, mostly in heavily doped or implanted samples, r²SCAN's mean miss was 2.55 eV (89%), with every sign right. Most of that miss is from two shifts in SiO₂ between forms of opposite charge, which it made about 2.5 times too large.", "known_error": "In our tests in r²SCAN, a cell about twice as large moved 35 shifts at 16 charged defects by a mean 0.02 eV (1.5% of their mean size) and at most 0.08, and 12 shifts at 6 neutral ones by a mean 0.04 eV (6%) and at most 0.15, at a deep defect in silicon. A cutoff of 600 eV with harder PAW files for the light elements moved 20 shifts by a mean 0.01 eV (0.7%). Like atoms' core levels in the perfect cells differ by up to 0.04 eV, and mostly by under 0.01, so a shift of under 0.1 eV means little. Searching 61 defects again, with three times the random moves, found a lower state at 7 of their 183 stable charges (4%).", "lines": [{"line": "Sn 3d", "atom": "Sn1", "which": "the defect's own Sn", "neighbours_in_r²SCAN": "2 O at 2.02 to 2.13 Å and 1 C at 2.09 Å", "Bader_charge_in_r²SCAN_e": 1.21, "against": "the line of Sn_Hf(0) in the same crystal", "shift_eV": {"r²SCAN": -0.46, "HSE06": -0.5, "PBEsol": -0.41}, "agreement_between_methods": "The three methods agree on the sign. They span 0.09 eV, or 20% of their mean size.", "parts_in_r²SCAN_eV": {"initial_state": -0.08, "screening": -0.38}, "alignment_and_images_included_in_r²SCAN_eV": 0.38, "reference_sites_in_r²SCAN": [{"neighbours": "7 O at 2.04 to 2.39 Å", "Bader_charge_e": 2.56}]}, {"line": "C 1s", "atom": "C2", "which": "the defect's own C", "neighbours_in_r²SCAN": "3 O at 1.40 to 1.45 Å, 1 Sn at 2.09 Å and 1 Hf at 2.72 Å", "Bader_charge_in_r²SCAN_e": 1.2, "against": "the line of C_i(+4) in the same crystal", "shift_eV": {"r²SCAN": -3.68, "HSE06": -3.73, "PBEsol": -3.42}, "agreement_between_methods": "The three methods agree on the sign. They span 0.31 eV, or 9% of their mean size.", "parts_in_r²SCAN_eV": {"initial_state": -3.05, "screening": -0.63}, "alignment_and_images_included_in_r²SCAN_eV": -0.37, "reference_sites_in_r²SCAN": [{"neighbours": "4 O at 1.39 to 1.43 Å and 4 Hf at 2.61 to 2.81 Å", "Bader_charge_e": 2.1}]}, {"line": "O 1s", "atom": "O4", "which": "the O whose bonds the defect changes most, or one of several such, which is on or near a site of its own, 1.4 Å from the nearest part of the defect", "neighbours_in_r²SCAN": "1 C at 1.44 Å and 2 Hf at 2.16 to 2.17 Å", "Bader_charge_in_r²SCAN_e": -1.24, "against": "the line of O on the same kind of site in the perfect crystal", "shift_eV": {"r²SCAN": 1.8, "HSE06": 1.85, "PBEsol": 1.77}, "shift_from_the_mean_line_of_all_its_sites_eV": {"r²SCAN": 1.56, "HSE06": 1.59, "PBEsol": 1.53}, "agreement_between_methods": "The three methods agree on the sign. They span 0.08 eV, or 4% of their mean size.", "parts_in_r²SCAN_eV": {"initial_state": 1.62, "screening": 0.18}, "alignment_and_images_included_in_r²SCAN_eV": 0.4, "reference_sites_in_r²SCAN": [{"share": 0.5, "neighbours": "4 Hf at 2.14 to 2.25 Å", "Bader_charge_e": -1.35, "shift_from_the_mean_eV": 0.24}, {"is_this_atom's": true, "share": 0.5, "neighbours": "3 Hf at 2.04 to 2.14 Å", "Bader_charge_e": -1.29, "shift_from_the_mean_eV": -0.24}]}], "structure_in_r²SCAN": {"shape": "One Sn lies between the sites, with 2 O at 2.02 to 2.13 Å and 1 C at 2.09 Å. One C lies between the sites, with 3 O at 1.40 to 1.45 Å, 1 Sn at 2.09 Å and 1 Hf at 2.72 Å. A 7-fold site of Hf is empty, 1.27 Å from the Sn and 1.04 Å from the C. A 3-fold site of O is empty, 1.14 Å from the Sn and 2.47 Å from the C. The two empty sites are 2.05 Å apart. Those two atoms are 2.09 Å apart. The empty site of O is of kind 2 of 2, which has 3 Hf at 2.04 to 2.14 Å in the perfect crystal.", "largest_force_eV_per_Å": 0.04, "triplet_above_the_closed_shell_at_this_structure_and_k_point_eV": 3.1, "nearest_and_most_shifted_atoms": {"columns": "atom, x, y and z (Å from the defect's middle), Bader charge (e), and initial-state shift (eV; C 1s, Hf 4f, O 1s and Sn 3d) from its own site in the perfect crystal, or for one of the defect's own atoms from its reference", "rows": ["Sn1 -0.032 -0.785 -0.170 +1.21 -0.08", "C2 -0.395 1.220 0.278 +1.20 -3.05", "O3 0.273 2.061 -0.615 -1.27 +1.49", "O4 0.271 1.238 1.556 -1.24 +1.62", "O5 -1.744 1.595 0.653 -1.24 +1.34", "O6 -1.316 -1.259 -1.655 -1.33 +0.69", "O7 -1.706 -1.318 1.026 -1.34 +0.73", "Hf8 2.368 -2.411 -0.693 +2.56 +0.59", "Hf9 1.923 -0.063 2.093 +2.58 +0.69", "O10 3.231 -1.239 0.965 -1.36 +0.83", "O11 -1.897 1.491 -1.991 -1.29 -0.36", "O12 1.453 -1.557 -2.420 -1.31 +0.57", "Hf13 -1.086 2.626 2.495 +2.65 +0.37", "O14 0.593 -1.488 2.681 -1.31 +0.59", "O15 0.554 -3.380 -0.938 -1.31 +0.51", "O16 2.866 1.414 0.780 -1.35 +0.49", "O17 3.351 -3.829 -1.853 -1.33 +0.61"]}, "references": {"C_i(+4)": "One C lies between the sites, with 4 O at 1.39 to 1.43 Å and 4 Hf at 2.61 to 2.81 Å. Of the host's other atoms, these have drawn apart: Hf–O from 2.14 to 2.90 Å, O–Hf from 2.16 to 2.97 Å and Hf–O from 2.14 to 2.81 Å.", "Sn_Hf(0)": "One Sn lies on a 7-fold site of Hf, with 7 O at 2.04 to 2.39 Å."}, "primitive_cell_Å": ["5.1136 0.0000 -0.0068", "0.0000 5.1816 0.0000", "-0.8647 0.0000 5.2237"], "supercell_matrix": [[-1, 2, -1], [1, 2, 1], [2, -1, -1]], "nearest_image_Å": 12.4}, "run_times": ["r²SCAN relaxation in VASP, with core levels and a triplet's single point, 3 runs (144 to 145 atoms): 564 to 2,081 s each on 16 vCPUs (AMD EPYC, Intel Xeon).", "r²SCAN relaxation of the perfect cell in VASP, with core levels and Bader charges (144 atoms): 341 s on 16 vCPUs (AMD EPYC).", "r²SCAN single point in VASP, and its Bader charges in critic2, 4 runs (144 to 145 atoms): 232 to 274 s each on 16 vCPUs (AMD EPYC).", "r²SCAN single points without a core hole and with each, in VASP, from a semilocal warm-up, 4 runs (144 to 145 atoms): 415 to 1,235 s each on 16 vCPUs (AMD EPYC).", "HSE06 single point without a core hole, in VASP, from a semilocal warm-up, 4 runs (144 to 145 atoms): 1,096 to 2,099 s each on 16 vCPUs (AMD EPYC, Intel Xeon).", "HSE06 single point with a core hole, in VASP, from a semilocal warm-up, 7 runs (144 to 145 atoms): 1,254 to 1,822 s each on 16 vCPUs (AMD EPYC, Intel Xeon).", "PBEsol single points without a core hole and with each, in VASP, from a semilocal warm-up, 4 runs (144 to 145 atoms): 199 to 682 s each on 16 vCPUs (AMD EPYC, Intel Xeon).", "PBEsol single point without a core hole, in VASP, from a semilocal warm-up (144 atoms): 222 s on 16 vCPUs (AMD EPYC)."]}